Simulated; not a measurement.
{"material": "V on 3C-SiC(001)", "family": "contacts to silicon carbide", "design": {"semiconductor": "3C-SiC", "face": "(001)", "contact": "V"}, "name": "V on 3C-SiC(001)", "semiconductor": "3C-SiC", "semiconductor_face": "(001)", "contact": "V", "contact_structure": "bcc", "contact_space_group": "Im-3m", "spin": "none, so any magnetic order is left out", "terminating_element": null, "segregated_element": null, "method": "Periodic cells of alternating semiconductor and contact, each with two interfaces and its own orientation of the contact, which takes the strain. The learned potential PET-MAD chose each cell's endings and arrangement. Our DFT code then relaxed all but the semiconductor's middle in r²SCAN (PAW, 480 eV). A barrier joins r²SCAN's Fermi level to the bulk's HSE06 band edges through the electrostatic potential in that middle, with spin–orbit coupling in the valence edge. It and the interface energy are means of the cell's two interfaces. The interface energy is against the bulk semiconductor and the strained contact, whose strain energy is the learned potential's, at the chemical potentials given, which are in the middle of any range that is left free, and against the pure element for any added atoms. That with no reservoir has each cell at the potentials that favour it least, of those that the two crystals allow. A relaxation has settled once its forces are under 0.12 eV/Å and the next step promises under 0.03 eV, or once they are under 0.35 eV/Å and two steps have gained under 0.03 eV.", "check_against_measurements": {"summary": "This method failed its comparison with measurements on such contacts. Against 8 published barriers of cleanly laid or reacted contacts on bare 6H-SiC, it was 0.39 eV off (root mean square), and 0.18 eV too high on average. Seven more, on oxygen-covered 3C-SiC, were 0.71 eV too low. Over all 15, the difference between two contacts was 0.51 eV off, which is worse than the 0.41 eV of predicting none, and had the right sign in only 12 of 23 pairs that differ by 0.2 eV or more. Most compounds, and interface energies, are unchecked. The calculated gaps are 0.11 to 0.14 eV under the measured ones in Hara's thesis (Kyoto University). So these values are this method's, and aren't known to be a real contact's.", "properties": {}}, "notes": ["every interface is clean and at 0 K; the search lets the outer 3 to 4 Å of each crystal mix, which for a reactive metal can take up most or all of the contact, as that may be only 11 Å thick", "the search is short and can miss the lowest arrangement, and the barriers have no image lowering or band bending", "the k-mesh is shifted to leave out the zone's centre, so states at a band's very edge aren't sampled; a negative barrier means that the Fermi level lies in the band, and its size is rough", "VASP supplied the band edges' small steps from the k-mesh to the true extrema, and the spin–orbit shift"], "caution": "Some of these results are doubtful; see the notes after them.", "electron_barrier_eV": 0.0, "hole_barrier_eV": 2.22, "hse06_band_gap_eV": 2.22, "interface_energy_J_per_m2": 0.98, "interface_energy_with_no_reservoir_J_per_m2": 1.22, "values_are": "means over the cells", "cells_without_a_result": 0, "barrier_standard_error_eV": 0.19, "barrier_standard_error_is": "from the 0.27 eV by which such a contact's cells usually scatter", "chemical_potentials_against_the_elements_eV": {"Si": -0.36, "C": -0.36, "V": 0.0}, "cells": [{"contact_face": "(100)", "contact_strains_percent": [3.2, 3.2], "area_angstrom2": 37.9, "formula": "C40Si36V36", "electron_barrier_eV": -0.12, "hole_barrier_eV": 2.34, "interface_energy_J_per_m2": 0.94, "k_mesh": [4, 4, 1], "largest_force_eV_per_angstrom": 0.065, "relaxation_settled": true, "thickest_mixed_layer_angstrom": 0.0, "contact_atoms": 36, "contact_atoms_over_3.6_angstrom_from_the_semiconductors": 20, "structure_from_the_learned_potential": {"lattice_angstrom": [[6.157, 0.0, 0.0], [0.0, 6.157, 0.0], [1.539, 1.538, 33.248]], "species": ["V", "V", "V", "V", "V", "V", "V", "V", "V", "V", "V", "V", "C", "C", "C", "C", "Si", "Si", "Si", "Si", "C", "C", "C", "C", "Si", "Si", "Si", "Si", "C", "C", "C", "C", "Si", "Si", "Si", "Si", "C", "C", "C", "C", "Si", "Si", "Si", "Si", "C", "C", "C", "C", "Si", "Si", "Si", "Si", "C", "C", "C", "C", "Si", "Si", "Si", "Si", "C", "C", "C", "C", "Si", "Si", "Si", "Si", "C", "C", "C", "C", "Si", "Si", "Si", "Si", "C", "C", "C", "C", "Si", "Si", "Si", "Si", "C", "C", "C", "C", "V", "V", "V", "V", "V", "V", "V", "V", "V", "V", "V", "V", "V", "V", "V", "V", "V", "V", "V", "V", "V", "V", "V", "V"], "cartesian_positions_angstrom": [[0.007, 1.536, -13.135], [0.007, 4.615, -13.135], [3.085, 4.615, -13.135], [3.085, 1.536, -13.135], [4.625, 6.158, -11.682], [4.625, 3.079, -11.682], [1.546, 3.079, -11.682], [1.546, 6.158, -11.682], [0.016, 4.62, -10.233], [0.016, 1.542, -10.233], [3.095, 4.62, -10.233], [3.095, 1.542, -10.233], [4.619, 3.081, -9.41], [4.619, 0.003, -9.41], [1.54, 3.081, -9.41], [1.54, 0.003, -9.41], [6.157, 0.003, -8.176], [3.078, 0.003, -8.176], [6.157, 3.081, -8.176], [3.078, 3.081, -8.176], [-0.0, 1.542, -7.083], [3.078, 4.621, -7.083], [3.078, 1.542, -7.083], [-0.0, 4.621, -7.083], [4.618, 1.542, -5.984], [1.539, 1.542, -5.984], [4.618, 4.62, -5.984], [1.539, 4.62, -5.984], [1.539, 0.002, -4.909], [1.539, 3.081, -4.909], [4.618, 0.002, -4.909], [4.618, 3.081, -4.909], [3.079, 3.079, -3.81], [3.079, 0.0, -3.81], [6.157, 3.079, -3.81], [6.157, 0.0, -3.81], [3.079, 4.618, -2.721], [3.079, 1.539, -2.721], [6.157, 4.618, -2.721], [6.157, 1.539, -2.721], [4.618, 1.539, -1.633], [4.618, 4.618, -1.633], [1.539, 1.539, -1.633], [1.539, 4.618, -1.633], [4.618, 3.079, -0.544], [4.618, 0.0, -0.544], [1.539, 3.079, -0.544], [1.539, 0.0, -0.544], [0.0, 0.0, 0.544], [0.0, 3.079, 0.544], [3.079, 0.0, 0.544], [3.079, 3.079, 0.544], [0.0, 1.539, 1.633], [0.0, 4.618, 1.633], [3.079, 1.539, 1.633], [3.079, 4.618, 1.633], [1.539, 4.618, 2.721], [1.539, 1.539, 2.721], [4.618, 4.618, 2.721], [4.618, 1.539, 2.721], [1.539, 0.0, 3.81], [1.539, 3.079, 3.81], [4.618, 0.0, 3.81], [4.618, 3.079, 3.81], [3.079, 3.076, 4.892], [3.079, -0.002, 4.892], [6.158, 3.076, 4.893], [6.158, -0.002, 4.893], [3.078, 4.615, 5.992], [6.157, 1.537, 5.994], [6.157, 4.615, 5.993], [3.078, 1.537, 5.992], [1.54, 1.536, 7.067], [1.54, 4.614, 7.067], [4.618, 4.614, 7.067], [4.617, 1.536, 7.067], [1.54, 6.153, 8.166], [4.619, 3.074, 8.166], [1.54, 3.074, 8.166], [4.618, 6.153, 8.166], [3.08, 6.151, 9.259], [3.08, 3.072, 9.259], [0.002, 6.151, 9.259], [0.002, 3.072, 9.259], [3.076, 4.614, 10.496], [6.155, 1.535, 10.496], [6.155, 4.614, 10.497], [3.076, 1.535, 10.496], [4.617, -0.002, 11.322], [4.617, 3.077, 11.322], [1.538, 3.078, 11.322], [1.538, -0.001, 11.322], [3.08, 1.531, 12.773], [3.08, 4.61, 12.773], [6.159, 1.531, 12.773], [6.159, 4.61, 12.773], [1.543, 3.067, 14.222], [1.543, 6.146, 14.222], [4.621, 3.067, 14.222], [4.621, 6.145, 14.222], [6.162, 1.528, 15.718], [6.162, 4.606, 15.718], [3.083, 1.528, 15.718], [3.083, 4.606, 15.718], [4.623, 3.069, 17.168], [4.623, 6.148, 17.168], [1.544, 3.069, 17.168], [1.544, 6.148, 17.168], [3.085, 4.611, 18.621], [3.085, 1.532, 18.621], [6.163, 4.611, 18.621], [6.163, 1.532, 18.621]]}, "structure_relaxed_in_r2scan": {"lattice_angstrom": [[6.157, 0.0, 0.0], [0.0, 6.157, 0.0], [1.677, 1.977, 32.971]], "species": ["V", "V", "V", "V", "V", "V", "V", "V", "V", "V", "V", "V", "C", "C", "C", "C", "Si", "Si", "Si", "Si", "C", "C", "C", "C", "Si", "Si", "Si", "Si", "C", "C", "C", "C", "Si", "Si", "Si", "Si", "C", "C", "C", "C", "Si", "Si", "Si", "Si", "C", "C", "C", "C", "Si", "Si", "Si", "Si", "C", "C", "C", "C", "Si", "Si", "Si", "Si", "C", "C", "C", "C", "Si", "Si", "Si", "Si", "C", "C", "C", "C", "Si", "Si", "Si", "Si", "C", "C", "C", "C", "Si", "Si", "Si", "Si", "C", "C", "C", "C", "V", "V", "V", "V", "V", "V", "V", "V", "V", "V", "V", "V", "V", "V", "V", "V", "V", "V", "V", "V", "V", "V", "V", "V"], "cartesian_positions_angstrom": [[-0.009, 1.518, -13.099], [-0.009, 4.597, -13.099], [3.069, 4.597, -13.099], [3.069, 1.518, -13.099], [4.621, 6.162, -11.692], [4.621, 3.084, -11.692], [1.542, 3.084, -11.692], [1.542, 6.162, -11.692], [0.002, 4.613, -10.256], [0.002, 1.535, -10.256], [3.08, 4.613, -10.256], [3.08, 1.535, -10.256], [4.62, 3.08, -9.423], [4.62, 0.002, -9.423], [1.542, 3.08, -9.423], [1.542, 0.002, -9.423], [6.158, 0.005, -8.198], [3.08, 0.005, -8.198], [6.158, 3.083, -8.198], [3.08, 3.083, -8.198], [0.001, 1.543, -7.08], [3.08, 4.622, -7.08], [3.08, 1.543, -7.08], [0.001, 4.622, -7.08], [4.619, 1.542, -5.991], [1.54, 1.542, -5.991], [4.619, 4.62, -5.991], [1.54, 4.62, -5.991], [1.54, 0.002, -4.901], [1.54, 3.08, -4.901], [4.618, 0.002, -4.901], [4.618, 3.08, -4.901], [3.079, 3.079, -3.81], [3.079, 0.0, -3.81], [6.157, 3.079, -3.81], [6.157, 0.0, -3.81], [3.079, 4.618, -2.721], [3.079, 1.539, -2.721], [6.157, 4.618, -2.721], [6.157, 1.539, -2.721], [4.618, 1.539, -1.633], [4.618, 4.618, -1.633], [1.539, 1.539, -1.633], [1.539, 4.618, -1.633], [4.618, 3.079, -0.544], [4.618, 0.0, -0.544], [1.539, 3.079, -0.544], [1.539, 0.0, -0.544], [0.0, 0.0, 0.544], [0.0, 3.079, 0.544], [3.079, 0.0, 0.544], [3.079, 3.079, 0.544], [0.0, 1.539, 1.633], [0.0, 4.618, 1.633], [3.079, 1.539, 1.633], [3.079, 4.618, 1.633], [1.539, 4.618, 2.721], [1.539, 1.539, 2.721], [4.618, 4.618, 2.721], [4.618, 1.539, 2.721], [1.539, 0.0, 3.81], [1.539, 3.079, 3.81], [4.618, 0.0, 3.81], [4.618, 3.079, 3.81], [3.078, 3.072, 4.902], [3.078, -0.006, 4.902], [6.156, 3.072, 4.902], [6.156, -0.006, 4.902], [3.077, 4.609, 5.993], [6.155, 1.531, 5.993], [6.155, 4.609, 5.993], [3.077, 1.531, 5.993], [1.537, 1.525, 7.084], [1.537, 4.604, 7.083], [4.616, 4.604, 7.083], [4.616, 1.525, 7.084], [1.536, 6.14, 8.172], [4.614, 3.062, 8.172], [1.536, 3.062, 8.172], [4.614, 6.14, 8.172], [3.074, 6.135, 9.29], [3.074, 3.056, 9.29], [-0.004, 6.135, 9.29], [-0.004, 3.056, 9.29], [3.073, 4.588, 10.515], [6.152, 1.509, 10.515], [6.152, 4.588, 10.515], [3.073, 1.509, 10.515], [4.612, -0.036, 11.347], [4.612, 3.043, 11.347], [1.533, 3.043, 11.347], [1.533, -0.036, 11.347], [3.06, 1.469, 12.782], [3.06, 4.547, 12.782], [6.139, 1.469, 12.782], [6.139, 4.547, 12.782], [1.52, 3.008, 14.19], [1.52, 6.087, 14.19], [4.598, 3.008, 14.19], [4.598, 6.087, 14.19], [6.156, 1.548, 15.627], [6.156, 4.627, 15.627], [3.078, 1.548, 15.627], [3.078, 4.627, 15.627], [4.654, 3.24, 17.03], [4.654, 6.319, 17.03], [1.576, 3.24, 17.03], [1.576, 6.319, 17.03], [3.167, 4.94, 18.433], [3.167, 1.861, 18.433], [6.245, 4.94, 18.433], [6.245, 1.861, 18.433]]}}, {"contact_face": "(100)", "contact_strains_percent": [3.2, 3.2], "area_angstrom2": 47.4, "formula": "C53Si50V46", "electron_barrier_eV": 0.13, "hole_barrier_eV": 2.09, "interface_energy_J_per_m2": 1.02, "rough_electron_barriers_at_the_semiconductors_upper_and_lower_faces_from_the_field_in_its_middle_eV": [0.07, 0.18], "k_mesh": [4, 4, 1], "largest_force_eV_per_angstrom": 0.078, "relaxation_settled": true, "thickest_mixed_layer_angstrom": 1.2, "contact_atoms": 46, "contact_atoms_over_3.6_angstrom_from_the_semiconductors": 25, "structure_from_the_learned_potential": {"lattice_angstrom": [[3.079, 6.157, 0.0], [-6.157, 3.079, 0.0], [0.941, -0.168, 35.775]], "species": ["V", "V", "V", "V", "V", "V", "V", "V", "V", "V", "V", "V", "V", "V", "V", "C", "C", "C", "C", "Si", "Si", "Si", "Si", "Si", "C", "C", "C", "C", "C", "Si", "Si", "Si", "Si", "Si", "C", "C", "C", "C", "C", "Si", "Si", "Si", "Si", "Si", "C", "C", "C", "C", "C", "Si", "Si", "Si", "Si", "Si", "C", "C", "C", "C", "C", "Si", "Si", "Si", "Si", "Si", "C", "C", "C", "C", "C", "Si", "Si", "Si", "Si", "Si", "C", "C", "C", "C", "C", "Si", "Si", "Si", "Si", "Si", "C", "C", "C", "C", "C", "Si", "Si", "Si", "Si", "Si", "C", "C", "C", "C", "C", "Si", "Si", "Si", "Si", "Si", "C", "C", "C", "C", "C", "Si", "Si", "Si", "Si", "Si", "V", "C", "C", "C", "C", "V", "V", "V", "V", "V", "V", "V", "V", "V", "V", "V", "V", "V", "V", "V", "V", "V", "V", "V", "V", "V", "V", "V", "V", "V", "V", "V", "V", "V", "V"], "cartesian_positions_angstrom": [[-4.902, 4.663, -15.443], [1.82, 5.912, -15.433], [-0.631, 4.095, -15.411], [-2.419, 6.481, -15.403], [-3.082, 2.191, -15.398], [1.546, 3.776, -14.119], [-0.948, 1.892, -14.09], [-2.133, 8.647, -14.064], [-0.301, 6.198, -13.951], [-2.755, 4.388, -13.928], [-4.988, 4.675, -12.498], [2.084, 5.916, -12.443], [-2.6, 6.517, -12.444], [-3.051, 2.326, -12.45], [-0.535, 3.96, -12.448], [1.538, 3.831, -12.101], [-0.928, 1.881, -12.015], [-2.067, 8.548, -12.005], [-2.84, 4.441, -11.648], [1.103, 4.462, -10.39], [-1.264, 7.838, -10.378], [-1.781, 1.626, -10.359], [-4.386, 4.59, -10.279], [-1.486, 4.594, -10.272], [1.517, 6.126, -9.427], [-1.558, 6.226, -9.332], [-4.619, 6.135, -9.228], [-4.568, 3.1, -9.19], [-1.551, 3.068, -9.175], [3.062, 6.151, -8.23], [-0.006, 6.166, -8.209], [-3.075, 6.204, -8.179], [-0.004, 3.044, -8.135], [-3.065, 3.089, -8.087], [0.003, 4.628, -7.104], [-3.085, 7.722, -7.097], [-0.017, 1.506, -7.086], [-3.068, 4.658, -7.073], [0.005, 7.676, -7.07], [1.537, 4.627, -5.995], [-4.621, 4.619, -5.992], [-1.544, 7.699, -5.989], [-1.532, 4.633, -5.986], [-1.539, 1.526, -5.977], [-4.615, 3.081, -4.906], [1.534, 3.083, -4.91], [1.539, 6.152, -4.894], [-1.538, 3.081, -4.909], [-1.54, 6.164, -4.899], [0.0, 6.157, -3.81], [-3.079, 3.079, -3.81], [-3.079, 6.157, -3.81], [0.0, 0.0, -3.81], [0.0, 3.079, -3.81], [-3.079, 1.539, -2.721], [-3.079, 4.618, -2.721], [-3.079, 7.696, -2.721], [0.0, 1.539, -2.721], [0.0, 4.618, -2.721], [1.539, 4.618, -1.633], [-1.539, 1.539, -1.633], [-1.539, 4.618, -1.633], [-1.539, 7.696, -1.633], [-4.618, 4.618, -1.633], [1.539, 6.157, -0.544], [-1.539, 3.079, -0.544], [-1.539, 6.157, -0.544], [-4.618, 3.079, -0.544], [1.539, 3.079, -0.544], [-3.079, 6.157, 0.544], [0.0, 0.0, 0.544], [0.0, 3.079, 0.544], [0.0, 6.157, 0.544], [-3.079, 3.079, 0.544], [-3.079, 7.696, 1.633], [0.0, 1.539, 1.633], [0.0, 4.618, 1.633], [-3.079, 1.539, 1.633], [-3.079, 4.618, 1.633], [-1.539, 4.618, 2.721], [-1.539, 7.696, 2.721], [-4.618, 4.618, 2.721], [1.539, 4.618, 2.721], [-1.539, 1.539, 2.721], [-1.539, 6.157, 3.81], [-4.618, 3.079, 3.81], [1.539, 3.079, 3.81], [1.539, 6.157, 3.81], [-1.539, 3.079, 3.81], [-0.003, 3.08, 4.901], [-0.002, 6.159, 4.89], [-3.077, 3.074, 4.894], [-3.074, 6.153, 4.888], [0.001, -0.005, 4.893], [-3.066, 4.618, 5.986], [-0.02, 1.528, 5.991], [-3.057, 7.683, 5.99], [0.007, 4.637, 5.998], [-0.02, 7.689, 5.999], [-4.62, 4.593, 7.038], [1.572, 4.618, 7.058], [-1.576, 1.542, 7.079], [-1.53, 4.634, 7.082], [-1.54, 7.683, 7.101], [-4.622, 6.133, 8.082], [-1.552, 3.1, 8.143], [1.556, 6.16, 8.163], [-4.615, 3.066, 8.181], [-1.531, 6.155, 8.313], [0.008, 3.089, 9.157], [-0.002, 0.289, 9.255], [-3.212, 5.893, 9.262], [-3.04, 3.361, 9.29], [0.118, 5.759, 9.301], [-1.511, 7.799, 10.107], [0.019, 1.738, 10.579], [-3.443, 6.691, 10.947], [0.468, 6.135, 11.069], [-1.819, 4.122, 11.25], [0.222, 4.011, 11.354], [-3.905, 4.562, 11.363], [-2.145, 2.007, 11.407], [2.71, 5.648, 11.503], [-1.57, 6.115, 11.781], [0.021, 1.717, 12.896], [-4.312, 2.349, 13.002], [-3.74, 6.605, 13.065], [0.649, 6.017, 13.126], [-1.866, 4.1, 13.247], [2.814, 5.722, 14.416], [-2.144, 1.982, 14.426], [-4.059, 4.478, 14.424], [0.337, 3.835, 14.455], [-1.533, 6.372, 14.534], [0.006, 1.719, 15.92], [-1.837, 4.167, 15.961], [-3.699, 6.636, 15.95], [0.639, 6.023, 15.954], [-4.292, 2.346, 15.938], [-3.994, 4.485, 17.398], [0.319, 3.874, 17.412], [-1.52, 6.341, 17.412], [2.784, 5.727, 17.381], [-2.137, 2.024, 17.411], [-1.832, 4.18, 18.863], [-3.675, 6.651, 18.854], [0.638, 6.036, 18.868], [-4.298, 2.341, 18.859], [0.022, 1.726, 18.854]]}, "structure_relaxed_in_r2scan": {"lattice_angstrom": [[3.079, 6.157, 0.0], [-6.157, 3.079, 0.0], [0.949, -0.214, 35.523]], "species": ["V", "V", "V", "V", "V", "V", "V", "V", "V", "V", "V", "V", "V", "V", "V", "C", "C", "C", "C", "Si", "Si", "Si", "Si", "Si", "C", "C", "C", "C", "C", "Si", "Si", "Si", "Si", "Si", "C", "C", "C", "C", "C", "Si", "Si", "Si", "Si", "Si", "C", "C", "C", "C", "C", "Si", "Si", "Si", "Si", "Si", "C", "C", "C", "C", "C", "Si", "Si", "Si", "Si", "Si", "C", "C", "C", "C", "C", "Si", "Si", "Si", "Si", "Si", "C", "C", "C", "C", "C", "Si", "Si", "Si", "Si", "Si", "C", "C", "C", "C", "C", "Si", "Si", "Si", "Si", "Si", "C", "C", "C", "C", "C", "Si", "Si", "Si", "Si", "Si", "C", "C", "C", "C", "C", "Si", "Si", "Si", "Si", "Si", "V", "C", "C", "C", "C", "V", "V", "V", "V", "V", "V", "V", "V", "V", "V", "V", "V", "V", "V", "V", "V", "V", "V", "V", "V", "V", "V", "V", "V", "V", "V", "V", "V", "V", "V"], "cartesian_positions_angstrom": [[-4.922, 4.648, -15.441], [1.821, 5.918, -15.437], [-0.637, 4.073, -15.406], [-2.433, 6.475, -15.401], [-3.095, 2.186, -15.368], [1.534, 3.76, -14.113], [-0.951, 1.876, -14.087], [-2.161, 8.632, -14.054], [-0.31, 6.178, -13.938], [-2.76, 4.358, -13.937], [-4.973, 4.669, -12.475], [2.098, 5.897, -12.516], [-2.61, 6.489, -12.503], [-3.039, 2.294, -12.469], [-0.55, 3.959, -12.441], [1.517, 3.843, -12.104], [-0.942, 1.833, -12.021], [-2.044, 8.493, -12.003], [-2.807, 4.462, -11.687], [1.104, 4.453, -10.397], [-1.265, 7.836, -10.38], [-1.767, 1.612, -10.365], [-4.411, 4.6, -10.266], [-1.512, 4.592, -10.278], [1.511, 6.12, -9.404], [-1.557, 6.22, -9.316], [-4.619, 6.142, -9.214], [-4.566, 3.095, -9.184], [-1.552, 3.061, -9.172], [3.065, 6.147, -8.229], [-0.006, 6.161, -8.2], [-3.075, 6.204, -8.176], [-0.006, 3.038, -8.133], [-3.064, 3.086, -8.088], [0.002, 4.622, -7.095], [-3.08, 7.719, -7.088], [-0.016, 1.505, -7.078], [-3.067, 4.653, -7.067], [0.006, 7.675, -7.062], [1.539, 4.625, -5.996], [-4.62, 4.617, -5.993], [-1.543, 7.697, -5.989], [-1.534, 4.63, -5.985], [-1.539, 1.524, -5.978], [-4.614, 3.08, -4.901], [1.534, 3.081, -4.906], [1.54, 6.151, -4.891], [-1.538, 3.079, -4.903], [-1.54, 6.162, -4.895], [0.0, 6.157, -3.81], [-3.079, 3.079, -3.81], [-3.079, 6.157, -3.81], [0.0, 0.0, -3.81], [0.0, 3.079, -3.81], [-3.079, 1.539, -2.721], [-3.079, 4.618, -2.721], [-3.079, 7.696, -2.721], [0.0, 1.539, -2.721], [0.0, 4.618, -2.721], [1.539, 4.618, -1.633], [-1.539, 1.539, -1.633], [-1.539, 4.618, -1.633], [-1.539, 7.696, -1.633], [-4.618, 4.618, -1.633], [1.539, 6.157, -0.544], [-1.539, 3.079, -0.544], [-1.539, 6.157, -0.544], [-4.618, 3.079, -0.544], [1.539, 3.079, -0.544], [-3.079, 6.157, 0.544], [0.0, 0.0, 0.544], [0.0, 3.079, 0.544], [0.0, 6.157, 0.544], [-3.079, 3.079, 0.544], [-3.079, 7.696, 1.633], [0.0, 1.539, 1.633], [0.0, 4.618, 1.633], [-3.079, 1.539, 1.633], [-3.079, 4.618, 1.633], [-1.539, 4.618, 2.721], [-1.539, 7.696, 2.721], [-4.618, 4.618, 2.721], [1.539, 4.618, 2.721], [-1.539, 1.539, 2.721], [-1.539, 6.157, 3.81], [-4.618, 3.079, 3.81], [1.539, 3.079, 3.81], [1.539, 6.157, 3.81], [-1.539, 3.079, 3.81], [-0.003, 3.086, 4.908], [-0.003, 6.166, 4.897], [-3.079, 3.081, 4.9], [-3.079, 6.159, 4.898], [-0.002, 0.0, 4.898], [-3.07, 4.622, 5.987], [-0.023, 1.532, 5.991], [-3.072, 7.695, 5.994], [0.008, 4.646, 5.997], [-0.026, 7.701, 5.998], [-4.625, 4.601, 7.047], [1.561, 4.639, 7.082], [-1.583, 1.552, 7.085], [-1.526, 4.648, 7.083], [-1.553, 7.692, 7.104], [-4.63, 6.141, 8.084], [-1.544, 3.113, 8.134], [1.53, 6.187, 8.186], [-4.625, 3.078, 8.188], [-1.549, 6.159, 8.281], [0.004, 3.104, 9.167], [-0.027, 0.312, 9.271], [-3.209, 5.88, 9.249], [-3.008, 3.339, 9.31], [0.094, 5.922, 9.394], [-1.572, 7.823, 10.042], [0.019, 1.742, 10.601], [-3.353, 6.652, 10.942], [0.668, 5.95, 11.18], [-1.786, 4.077, 11.232], [0.262, 3.912, 11.345], [-3.824, 4.539, 11.329], [-2.136, 1.916, 11.366], [2.757, 5.6, 11.509], [-1.447, 6.096, 11.714], [0.054, 1.669, 12.904], [-4.234, 2.284, 12.965], [-3.662, 6.55, 13.043], [0.69, 5.946, 13.184], [-1.822, 4.056, 13.226], [2.852, 5.682, 14.399], [-2.107, 1.95, 14.396], [-4.009, 4.439, 14.387], [0.371, 3.776, 14.442], [-1.503, 6.324, 14.497], [0.038, 1.689, 15.823], [-1.813, 4.145, 15.902], [-3.669, 6.604, 15.862], [0.659, 5.995, 15.874], [-4.262, 2.32, 15.843], [-3.978, 4.454, 17.251], [0.338, 3.841, 17.276], [-1.501, 6.323, 17.291], [2.801, 5.699, 17.236], [-2.123, 2.007, 17.282], [-1.835, 4.144, 18.688], [-3.677, 6.607, 18.665], [0.643, 5.999, 18.689], [-4.297, 2.309, 18.659], [0.032, 1.689, 18.648]]}}], "notes_on_the_results": {"notes": ["at electron barriers under 0.02 eV the Fermi level is inside r²SCAN's own conduction band, whose electrons may hold the barrier up", "the search could add or remove atoms at the chemical potentials given, as if from a reservoir, and the interface energy includes what that gained; had the two crystals been their only source, with pure elements left over, the same cells would give 1.22 J/m², or less if those elements reacted in turn"]}, "run_times": ["structure search with the learned potential PET-MAD, 7 runs (112 to 236 atoms): 663 to 1,198 s each on 16 vCPUs (AMD EPYC).", "r²SCAN relaxation in our DFT code, 2 runs (112 to 149 atoms): 105 to 120 s each on 16 vCPUs (AMD EPYC).", "r²SCAN single point in our DFT code (112 atoms): 324 s on 16 vCPUs (Intel Xeon).", "r²SCAN single point in our DFT code (149 atoms): 101 s on 16 vCPUs (AMD EPYC)."]}